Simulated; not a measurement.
{"formula": "Cs5AgO2Te", "space_group": "P4/mmm", "property": "refractive index and optical absorption", "method": {"name": "r²SCAN+rVV10 by independent particles, moved to HSE06's gap, without excitons, local fields, phonons or spin–orbit coupling", "program": "dft", "known_error": "In our tests on 54 crystals with direct gaps over 1.2 eV, it missed the refractive index measured below the gap by 3% on average, while Abbe numbers were about a quarter too high, and absorption near the edge was often only half the measured."}, "notes": ["If p, d or f levels of Te form a band edge, spin–orbit coupling mixes them, which can brighten a weak or forbidden transition, though not one that parity forbids, and can shrink the spread between polarisations.", "The onsets share the error of HSE06's gap. In our tests on 80 compounds of Cu or Ag, HSE06 missed the measured gap by 0.35 eV on average, and was usually too narrow.", "The remaining notes are on the crystal's structure and ground state.", "r²SCAN+rVV10 puts Cu's and Ag's filled d levels too high, so such a compound's gap is typically 0.6 to 1.1 eV too narrow, and can close."], "values": {"refractive_index_at_long_wavelengths": 1.89, "electronic_permittivity": 3.57, "refractive_index_at_589_nm": 1.98, "refractive_index_at_589_nm_by_polarisation": {"across c": 1.95, "along c": 2.04}, "birefringence_at_long_wavelengths": 0.069, "birefringence_at_589_nm": 0.098, "abbe_number": null, "onset_of_direct_absorption_at_1_per_μm_eV": 2.92, "onset_above_band_gap_eV": 0.66, "onset_of_direct_absorption_at_10_per_μm_eV": 3.43, "direct_absorption_at_589_nm_per_μm": 0, "efficiency_of_an_ideal_solar_cell_0.5_μm_thick_by_direct_absorption_percent": 4.4}, "structure": {"cell": {"a": 5.904, "c": 9.826}, "sites": [["Cs", "1a", 0, 0, 0], ["Cs", "4i", 0, 0.5, 0.2654], ["Ag", "1b", 0, 0, 0.5], ["O", "2g", 0, 0, 0.2958], ["Te", "1c", 0.5, 0.5, 0]], "relaxed_in": "r²SCAN+rVV10", "starting_structure": "a calculated one from the Alexandria database"}, "ground_state": {"method": "r²SCAN+rVV10", "program": "dft", "energy_above_hull_meV_per_atom": 24, "magnetic_order": "none"}, "notes_on_the_results": {"notes": ["Every transition is moved up by 1.00 eV, which makes the least direct gap 2.29 eV, as in HSE06. The band gap in HSE06 is 2.26 eV, and without phonons nothing is absorbed between the two.", "The transition across r²SCAN+rVV10's least direct gap, at Γ, is forbidden or nearly so: its Kane energy 2|p|²/m is under 0.01 eV. The first transition at that point whose mean Kane energy is 1 eV or more lies 1.38 eV higher.", "Direct absorption that is under 1 per μm, but can still matter in a thick piece, begins at the least direct gap of 2.29 eV.", "Some polarisation reaches 1 per μm at 2.78 eV, and at 3.33 eV all of them do, a spread of 0.55 eV. By axis, it is first reached at 3.26 eV across c and 2.78 eV along c. In between, the strongest absorption falls back to 0.83 per μm, at 3.25 eV.", "Up to 9 eV, the mean ε₂, smoothed by 0.1 eV, has peaks of 2.3 at 3.7 eV, 4.5 at 5.6 eV and 2.7 at 7.9 eV.", "The mean index rises by 0.0867 from 656 to 486 nm, for an Abbe number of 11.3, which doesn't count, since the crystal absorbs at or near those wavelengths.", "Sunlight (AM1.5G) offers 9.6 mA/cm² above the band gap of 2.26 eV, of which a film 500 nm thick on a mirror, with no reflection at its front, absorbs 2.5. With only the radiative loss of a perfect absorber with that gap, a film's efficiency would be 4.4%."]}, "run_times": {"this_property": ["HSE06 single point with band energies (9 atoms, 75 k-points, bands at 4 k-points): 16 s on 16 vCPUs (AMD EPYC).", "r²SCAN+rVV10 single point with independent-particle optics (9 atoms, 75 k-points, 104 bands, k·p interpolation between the k-points): 29 s on 4 vCPUs (AMD EPYC).", "r²SCAN+rVV10 single point with independent-particle optics (9 atoms, 75 k-points, 1 k-point for the optics, 17 empty bands): 14 s on 4 vCPUs (AMD EPYC).", "Together these used 7.1 vCPU-minutes."]}}